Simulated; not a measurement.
{"formula": "Cs2CrF6", "space_group": "Fm-3m", "property": "dielectric response", "method": {"name": "r²SCAN+U (U = 1 eV on Cr) finite displacements for the vibrations and the Born charges, by forces and Berry phases, and HSE06 perturbation theory for the electronic permittivity, at 0 K, in its magnetic order and averaged over that order's domains", "program": "dft", "known_error": "In our tests of this method on magnetic insulators in which HSE06 gave a value, most of them with a U, the electronic permittivity was typically 5% from the measured one (12 crystals, whose mean errors reached 10%), and the static one typically 7% (15, many measured at room temperature, whose mean errors reached 21%)."}, "notes": ["Perturbation theory here doesn't take r²SCAN with spin, so the electronic permittivity is HSE06's, on the same structure.", "The indices and the reflectance, at normal incidence, hold well below the gap and above the vibrations, and the polarisability is by Clausius and Mossotti's relation.", "Tensors have x along a and y in the plane of a and b, and a Born tensor is that of the atom at its site's listed position, with a row for each direction of the field.", "The listed frequencies are harmonic, at Γ and transverse, with each degenerate set given once. Stability away from Γ wasn't calculated.", "The remaining notes are on the crystal's structure and ground state.", "In our tests on five chlorides and bromides, the gap in r²SCAN with a U was up to 1.5 eV too narrow. We have tested no fluoride, whose gap may be several eV too narrow.", "r²SCAN+U can choose the wrong magnetic order, or give one to a crystal that really has none."], "caution": "Some of these results are doubtful; see the notes after them.", "values": {"static_permittivity": 5.24, "electronic_permittivity": 2.15, "ionic_permittivity": 3.09, "refractive_index": 1.47, "principal_refractive_indices": [1.467, 1.467, 1.467], "birefringence": 0.0, "reflectance_below_the_gap": 0.036, "electronic_polarisability_Å3_per_formula_unit": 11.9, "static_permittivity_tensor": [[5.24, 0, 0], [0, 5.24, 0], [0, 0, 5.24]], "electronic_permittivity_tensor": [[2.15, 0, 0], [0, 2.15, 0], [0, 0, 2.15]], "born_charges_e": [{"site": "Cs", "mean": 1.32}, {"site": "Cr", "mean": 3.52}, {"site": "F", "mean": -1.02, "tensor": [[-1.59, 0, 0], [0, -0.74, 0], [0, 0, -0.74]]}], "infrared_active_frequencies_cm-1": [87, 311, 600], "permittivity_that_each_adds": [2.54, 0.15, 0.4], "other_optical_frequencies_cm-1": [64, 80, 201, 287, 378, 590], "highest_polar_longitudinal_frequency_cm-1": 655}, "structure": {"cell": {"a": 8.959}, "sites": [["Cs", "8c", 0.25, 0.25, 0.25], ["Cr", "4a", 0, 0, 0], ["F", "24e", 0.2044, 0, 0]], "relaxed_in": "r²SCAN+U (U = 1 eV on Cr)", "starting_structure": "a calculated one from the Materials Project"}, "ground_state": {"method": "r²SCAN+U", "program": "dft", "energy_above_hull_meV_per_atom": 0, "magnetic_order": "ferromagnetic", "kind_of_order_is_decided_in_this_method": false}, "notes_on_the_results": {"notes": ["Of the 3.09 that the ions add to the mean permittivity, 2.54 comes from the vibration at 87 cm⁻¹ (kinetic energy 43% F, 38% Cs and 19% Cr) and 0.40 from that at 600 cm⁻¹ (53% F and 47% Cr). The polar vibrations' mean frequency, weighted by what each adds and taken over inverse squares, is 96 cm⁻¹.", "The lowest optical vibration's kinetic energy is 100% Cs, and the highest one's 53% F and 47% Cr.", "Where the gap without exact exchange is narrow or closed, as it is here, HSE06's electronic permittivity can be far off.", "Whether it has a gap depends on its magnetic state, since it is a metal in at least one other that was tried.", "The structure's symmetry forbids piezoelectricity.", "For comparison, the crystal was relaxed again and calculated wholly in PBEsol, with a U of 2.8 eV on Cr. Its volume there is 1.5% smaller. Its gap on the k-mesh is then 1.11 eV. That gives a mean electronic permittivity of 2.33 and a static one of 6.25, with the lowest vibration at 59 cm⁻¹. That relaxation, and any run in PBEsol with phonons or Berry phases, count in this record's times, but not in its values.", "The remaining notes are on the crystal's structure and ground state.", "The magnetic order is undecided, since the lowest states are too close to rank with confidence."]}, "run_times": {"this_property": ["r²SCAN+U finite-difference Γ-point phonons with their ground state (9 atoms, 5×5×5 k-mesh, spin-polarised): 64 s on 16 vCPUs (AMD EPYC).", "r²SCAN+U single point with Berry-phase polarisation (9 atoms, 6×6×6 k-mesh, spin-polarised): 14 s on 4 vCPUs (AMD EPYC).", "r²SCAN+U single point with Berry-phase polarisation, 7 runs (9 atoms, 6×6×6 k-mesh, spin-polarised): 14 to 29 s each on 16 vCPUs (AMD EPYC), summing to 2.4 min.", "HSE06 single point (9 atoms, 50 k-points, spin-polarised): 67 s on 16 vCPUs (AMD EPYC).", "HSE06 DFPT permittivity and Born charges with their ground state (9 atoms, 50 k-points, further k-points of its own for the field's response, spin-polarised): 1.9 min on 32 vCPUs (AMD EPYC).", "PBEsol+U single point, 4 runs (9 atoms, spin-polarised): from 5 s (3×3×3 k-mesh, light settings) to 8 s (4×4×4 k-mesh) on 4 vCPUs (AMD EPYC), summing to 27 s.", "PBEsol+U search for the lowest filling of the orbitals, 2 runs (9 atoms, 16 k-points, spin-polarised, light settings): 4 to 11 s each on 4 vCPUs (AMD EPYC).", "PBEsol+U relaxation (9 atoms, 4×4×4 k-mesh, spin-polarised, 6 steps): 16 s on 4 vCPUs (AMD EPYC).", "PBEsol+U relaxation (9 atoms, 6×6×6 k-mesh, spin-polarised, 2 steps): 8 s on 16 vCPUs (AMD EPYC).", "PBEsol+U single point with band energies, 2 runs (9 atoms, 6×6×6 k-mesh, spin-polarised): 16 s (bands at 24 k-points) and 21 s (bands at 60 k-points) on 4 vCPUs (AMD EPYC).", "PBEsol+U DFPT Γ-point phonons, permittivity and Born charges with their ground state (9 atoms, 5×5×5 k-mesh, further k-points of its own for the field's response, spin-polarised): 43 s on 16 vCPUs (AMD EPYC).", "Together these used 2.6 vCPU-hours."]}}